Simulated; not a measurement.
{"formula": "PuBr3F", "space_group": "P1", "property": "refractive index and optical absorption", "method": {"name": "r²SCAN+rVV10 by independent particles, moved to HSE06's gap, without excitons, local fields, phonons or spin–orbit coupling", "program": "dft", "known_error": "We have no test on magnets, and in our tests on 54 other crystals with direct gaps over 1.2 eV, it missed the refractive index measured below the gap by 3% on average."}, "notes": ["Spin–orbit coupling, which is left out, splits a partly filled f shell, and may change the gap and this spectrum markedly.", "The onsets share the error of HSE06's gap. We have no test on such magnets, and in our tests on four magnetic dioxides of actinides HSE06 missed the measured gap by 0.3 eV on average.", "Coordinates of k are in the reciprocal axes of the conventional cell.", "The remaining notes are on the crystal's structure and ground state.", "A partly filled 5f shell has several states in r²SCAN, and a calculation can end in one that is up to 0.1 eV per atom above the lowest, with another gap and another ranking of the magnetic orders.", "r²SCAN puts the filled 5f levels of plutonium too high and the empty ones too low, so the real gap may be much wider than r²SCAN's, as it was by 1.5 to 2 eV in our tests of three dioxides.", "r²SCAN+rVV10 can choose the wrong magnetic order, or give one to a crystal that really has none."], "caution": "The crystal's structure or ground state is in some doubt; see the notes after the results.", "structure": {"cell": {"a": 7.471, "b": 7.47, "c": 6.813, "alpha": 112.31, "beta": 92.28, "gamma": 115.48}, "sites": [["Pu", "1a", 0, 0, 0], ["Pu", "1a", 0.5195, 0.0656, 0.8185], ["Br", "1a", 0.1449, 0.7017, 0.8034], ["Br", "1a", 0.2193, 0.203, 0.7475], ["Br", "1a", 0.3981, 0.2459, 0.2515], ["Br", "1a", 0.3884, 0.8093, 0.3887], ["Br", "1a", 0.824, 0.7731, 0.22], ["Br", "1a", 0.8781, 0.3088, 0.2077], ["F", "1a", 0.7035, 0.8821, 0.7875], ["F", "1a", 0.7199, 0.3076, 0.7522]], "relaxed_in": "r²SCAN+rVV10", "starting_structure": "a calculated one from the Alexandria database"}, "values": {"refractive_index_at_long_wavelengths": 2.1, "electronic_permittivity": 4.4, "refractive_index_at_589_nm": 2.12, "refractive_index_at_589_nm_by_polarisation": {"at 9° from c": 2.03, "at 15° from b": 2.12, "nearly perpendicular to the bc plane": 2.24}, "birefringence_at_long_wavelengths": 0.236, "birefringence_at_589_nm": 0.213, "abbe_number": null, "onset_of_direct_absorption_at_1_per_μm_eV": 1.57, "onset_above_band_gap_eV": 0.02, "onset_of_direct_absorption_at_10_per_μm_eV": 2.01, "direct_absorption_at_589_nm_per_μm": 12, "efficiency_of_an_ideal_solar_cell_0.5_μm_thick_by_direct_absorption_percent": 30.6}, "ground_state": {"method": "r²SCAN+rVV10", "program": "dft", "energy_above_hull_meV_per_atom": 118, "magnetic_order": "ferromagnetic", "kind_of_order_is_decided_in_this_method": false}, "notes_on_the_results": {"notes": ["Every transition is moved up by 0.82 eV, which makes the least direct gap 1.55 eV, as in HSE06. That is also its band gap.", "The transition across r²SCAN+rVV10's least direct gap, at the zone-boundary point k = (0, 0.5, 0), is forbidden or nearly so: its Kane energy 2|p|²/m is under 0.01 eV. No transition at that point up to 3.0 eV higher has a mean Kane energy of 1 eV.", "The polarisations' onsets lie close together: their spread, from where one reaches 1 per μm to where all do, is 0.07 eV.", "Up to 9 eV, the mean ε₂, smoothed by 0.1 eV, has peaks of 2.3 at 2.1 eV, 1.9 at 3.4 eV and 1.9 at 4.6 eV.", "Light of 589 nm lies above the direct gap, so the index there is the real part of a complex one, which we haven't tested and which can change fast with the wavelength. The mean index doesn't rise from 656 nm to 486, where it is 2.37 and 2.02, so it has no Abbe number.", "Sunlight (AM1.5G) offers 27.4 mA/cm² above the band gap of 1.55 eV, of which a film 500 nm thick on a mirror, with no reflection at its front, absorbs 26.6. With only the radiative loss of a perfect absorber with that gap, a film's efficiency would be 30.6%. That is as uncertain as the absorption near the edge.", "The shift exceeds the gap that it corrects, so the strength of the absorption near the edge is uncertain. Where that absorption is strong, the index is uncertain too, even at long wavelengths. In a magnet one shift for all transitions is crude, and those within an ion's own shell, which colour many such crystals, are missing. Local fields would lower the index and the absorption most for light polarised perpendicular to its chains. With Pu, spin–orbit coupling could lower the edge by anything from almost nothing to about 1.2 eV, and no value from this spectrum is corrected for that. If p, d or f levels of Pu form a band edge, spin–orbit coupling mixes them, which can brighten a weak or forbidden transition, though not one that parity forbids. r²SCAN+rVV10 misplaces the f levels of Pu, so the transitions from or to them are unreliable.", "The remaining notes are on the crystal's structure and ground state.", "The crystal's relaxation moved far from the starting structure.", "The ground state's moments on plutonium are the spins alone, without the orbital moments that spin–orbit coupling brings. The real moments on plutonium, and their order, may be quite different, or they may vanish.", "The magnetic order is undecided, since the lowest states are too close to rank with confidence.", "The gap depends on the order: in r²SCAN+rVV10 and on the same k-points, another state, with opposed spins and no net moment, has a gap that is 0.09 eV wider."]}, "run_times": {"this_property": ["HSE06 single point with band energies (10 atoms, 3×3×3 k-mesh, bands at 7 k-points, spin-polarised): 16 min on 16 vCPUs (Intel Xeon).", "PBEsol+U single point, 2 runs (10 atoms, 8 k-points, spin-polarised): 31 s to 1.7 min each on 4 vCPUs (Intel Xeon).", "PBEsol+U search for the lowest filling of the orbitals (10 atoms, 8 k-points, spin-polarised, light settings): 77 s on 4 vCPUs (Intel Xeon).", "HSE06 single point (10 atoms, 3×3×3 k-mesh, spin-polarised): 4.8 min on 16 vCPUs (AMD EPYC).", "r²SCAN+rVV10 single point with independent-particle optics, 2 runs (10 atoms, 150 k-points, spin-polarised): 8.8 min (1 k-point for the optics, 41 empty bands) and 20 min (79 empty bands, k·p interpolation between the k-points) on 16 vCPUs (Intel Xeon).", "Together these used 13 vCPU-hours."]}}